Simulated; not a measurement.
{"formula": "Li2ScIO6", "space_group": "R3", "property": "point defect", "of": {"defect": "Sc on Li's site", "site": ["Li", "3a", 0, 0, 0]}, "method": {"name": "r²SCAN supercell at one k-point, searched from several starting structures in PBEsol, corrected for its size, and set against HSE06's band edges", "program": "VASP 6.6.1, with our DFT code for the band edges and the permittivity, and pydefect 0.10.1 for the correction"}, "notes": ["Only the nearest neighbours are listed, so longer bonds may be left out.", "The remaining notes are on the crystal's structure and ground state.", "The gap in r²SCAN is typically 20 to 30% too narrow, by our tests."], "caution": "Some of these results are doubtful; see the notes after them.", "values": {"stable_charges": null, "transition_levels": null, "formation_energy_with_fermi_level_at_valence_band_top_eV": null, "formation_energy_with_fermi_level_in_mid_gap_eV": null}, "structure": {"cell": {"a": 5.124, "c": 13.735}, "sites": [["Li", "3a", 0, 0, 0], ["Li", "3a", 0, 0, 0.4889], ["Sc", "3a", 0, 0, 0.2123], ["I", "3a", 0, 0, 0.706], ["O", "9b", 0.0116, 0.3794, 0.4465], ["O", "9b", 0.0502, 0.6836, 0.2892]], "relaxed_in": "r²SCAN", "starting_structure": "a calculated one from the Alexandria database"}, "ground_state": {"method": "r²SCAN", "program": "our DFT code", "energy_above_hull_meV_per_atom": 0, "magnetic_order": "none"}, "notes_on_the_results": {"notes": ["Charges from +2 to −2 were calculated, in a supercell of 80 atoms whose images lie 10.2 Å apart. There, at one mean-value k-point, away from Γ, VASP relaxed 20 defect structures with PBEsol, and then, with r²SCAN, the best at each charge that the defect held. A relaxation stops, often at its first step in the second functional, once it is predicted to gain under 4 meV more in the first or 8 meV in the second, and that gain is counted. One that runs out of steps may have up to 50 meV left. The size correction (after Kumagai and Oba) uses a static permittivity of 13.2 to 19.9 by axis. Of two sites it is on the one that is lowest at a charge of +2, by 0.04 eV in PBEsol. Its other charges were started only there, and on another site its levels may differ.", "The band edges are HSE06's, by our DFT code, 4.7 eV apart. Aligned by the mean electrostatic potential, HSE06's valence-band top lies 0.84 eV below r²SCAN's, and its conduction-band bottom 0.44 eV above r²SCAN's, whose gap is 3.39 eV with the supercell's settings. These values leave out spin–orbit coupling, which hardly changes the ground state's gap. Unless it is said below, a deep level stays put while those edges move, so its depth changes by that edge's shift.", "The defect's levels aren't settled, since at a charge of +1 and −2 a run didn't finish or didn't settle.", "The study goes on without counting those runs of the defect, so none of the numbers below is settled. As the Fermi level rises through the gap, the defect's charge goes from +2 to 0, then −2. (+2/0) lies 3.14 eV above the valence-band top and 1.52 eV below the conduction-band bottom. It takes more than one electron at once (negative U), and there the charge +1 lies 0.21 eV higher. (0/−2) lies 3.78 eV above the valence-band top and 0.88 eV below the conduction-band bottom. It takes more than one electron at once (negative U), and there the charge −1 lies 0.17 eV higher.", "At a charge of +2, it has 6 O at 2.04 to 2.20 Å, where Li had 6 O at 1.98 to 2.28 Å. At a charge of 0, it has 6 O at 1.97 to 2.30 Å, where Li had 6 O at 1.98 to 2.28 Å. At a charge of −2, it has 6 O at 1.97 to 2.29 Å, where Li had 6 O at 1.98 to 2.28 Å.", "Formation energy, not settled: 1.34 eV with the Fermi level in mid-gap (−3.32 eV at the valence-band top and 1.20 eV at the conduction-band bottom), with chemical potentials, counted from the elements at 0 K, of −9.38 eV for Sc and −3.62 eV for Li, in equilibrium with I₂ gas at 1000 K and 1 bar, solid Sc₂O₃ from the Materials Project and solid Li₅IO₆ (structure by analogy). By these energies the crystal can't form from I₂ and O₂ at 1000 K and 1 bar (−1.06 eV for I and −1.10 eV for O), so the growth that needs the least of those gases is taken, whether or not it is the best. Where the energy is below zero, the defect would form until it had moved the Fermi level.", "At a charge of 0 the defect can capture a hole from the valence-band top, which frees 2.93 eV. Its luminescence isn't settled, since its levels aren't, so these numbers are only for information. The atoms then move, by 1.7 amu^½ Å in mass-weighted distance, and give 1.09 eV to phonons, so the emission peaks at 1.84 eV. Of that relaxation, 0.36 eV is the correction for the cell's size, mostly for the ions' polarisation beyond it. The motion and its forces are only those within the cell. By the forces that set off that motion, the phonons' mean energy is 76 meV, and so the Huang–Rhys factor is 14. That makes the band 0.68 eV wide at half its height in the cold, and 0.71 eV at 300 K. The two states' parabolas cross 0.78 eV up, which is the classical barrier to capture without light. Any error in HSE06's gap passes into these energies. This capture is at the level (+1/0), 2.93 eV above the valence-band top and 1.73 eV below the conduction-band bottom. That isn't among the levels above, since the state at a charge of +1 misses being stable by 0.21 eV where it comes nearest. In that state, with one unpaired electron and 80% of the atoms' spin on one I and five O, it has 6 O at 2.00 to 2.25 Å, where Li had 6 O at 1.98 to 2.28 Å.", "At a charge of +1 and −2 at least one starting structure didn't settle, or rearranged the whole cell, and is left out. Where Sc has a partly filled d or f shell, its levels are less sure, since r²SCAN misplaces such a shell."], "on_the_method": {"known_error": "This sort of defect wasn't checked systematically, but donors' levels deeper than 0.1 eV were 0.4 eV from measured ones on average, and anion vacancies' 0.6 eV; formation energies were 0.5 eV off for Schottky and Frenkel pairs, nearly all in halides, and a like calculation of neutral oxygen vacancies was 0.8 eV off."}}, "run_times": {"this_property": ["Our DFT code, r²SCAN single point (10 atoms, 98 k-points): 10 s on 4 vCPUs (Intel Xeon).", "Our DFT code, HSE06 single point with band energies (10 atoms, 4×4×4 k-mesh, bands at 1 k-point): 15 s on 16 vCPUs (Intel Xeon).", "Our DFT code, r²SCAN single point with band energies (10 atoms, 6×6×6 k-mesh, bands at 4 k-points): 16 s on 4 vCPUs (Intel Xeon).", "Our DFT code, r²SCAN DFPT Γ-point phonons, permittivity and Born charges with their ground state (10 atoms, 98 k-points, further k-points of its own for the field's response): 22 s on 16 vCPUs (Intel Xeon).", "pydefect, finite-size charge corrections, 18 runs: 2 s each on 4 vCPUs, summing to 36 s.", "Its runs, timed or not, include those on the perfect crystal, and any on an element, but not those behind its hull of competing phases."]}}